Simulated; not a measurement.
{"formula": "Sc3Co2Ga", "space_group": "P4/mmm", "property": "relaxed structure and formation energy", "method": {"name": "r²SCAN", "program": "dft", "known_error": "On magnetic metals in our tests, it missed measured formation enthalpies by 0.08 eV per atom and volumes by 2% on average. Its competing phases and elements may have used any of our builds. Put on one zero, their energies agreed within 0.13 meV per atom in nine of ten, but about one magnetic run in fifty ended in another state."}, "notes": ["A learned potential took the relaxation's first steps, and DFT finished it. No distortion of lower symmetry was looked for, except any that an order of spins or orbitals brings, so the crystal may be unstable against one.", "The hull is built from a list of measured and predicted phases of these elements, in the same method. Most of those were relaxed by a learned potential and then loosely by DFT, which in a few left the potential's cell as it was.", "In our tests the cohesive energies of 22 transition metals missed by 0.4 eV per atom on average, and a compound carries its elements' errors in proportion.", "The states at the Fermi level are averaged over about 0.1 eV.", "A label such as Sc1 counts that element's sites, in the structure's order.", "The formation energy is relative to hcp Sc (ferromagnetic in r²SCAN, unlike the real metal; the moments lower that metal by about 40 meV per Sc atom), ferromagnetic fcc Co (lower in r²SCAN than its usual form) and α-Ga.", "Our list of phases has no other structure of this formula, so none was compared.", "r²SCAN puts the magnetic metals Cr, Fe and Co too low in energy beside many of their compounds, so one that has been made can seem unstable, most of all where that element is among its competing phases. In our tests, the formation energies of CoSb, Co₂P, Zr₂Co, HfCo₂, FeGe, FeSi and Cr₃Si lay about 0.1 to 0.2 eV per atom above measured ones, but those of Pt's alloys with Cr or Fe (CrPt₃, FePt, FePt₃ and Fe₃Pt) lay about as far below.", "r²SCAN can give a metal moments that are too large, or that the real one lacks, and can choose the wrong order."], "structure": {"cell": {"a": 3.215, "c": 9.69}, "sites": [["Sc", "1a", 0, 0, 0], ["Sc", "2g", 0, 0, 0.3164], ["Co", "2h", 0.5, 0.5, 0.1659], ["Ga", "1d", 0.5, 0.5, 0.5]], "relaxed_in": "r²SCAN", "before_relaxation": {"source": "a calculated one from the Alexandria database", "space_group": "P4/mmm", "cell": {"a": 3.182, "c": 9.771}, "sites": [["Sc", "1a", 0, 0, 0], ["Sc", "2g", 0, 0, 0.3135], ["Co", "2h", 0.5, 0.5, 0.162], ["Ga", "1d", 0.5, 0.5, 0.5]]}}, "values": {"formation_energy_eV_per_atom": -0.459, "energy_above_hull_meV_per_atom": 0, "cohesive_energy_eV_per_atom": 4.52, "band_gap_eV": 0.0, "states_at_fermi_level_per_eV_per_atom": 0.35, "unenhanced_sommerfeld_coefficient_mJ_per_K2_per_mol_of_atoms": 0.82, "density_g_per_cm3": 5.35, "volume_Å3_per_atom": 16.69, "magnetic_order": "antiferromagnetic", "kind_of_order_is_decided_in_this_method": true, "net_moment_μB_per_formula_unit": 0.0, "dimensions_of_bonding": 3, "is_polar": false, "nearest_neighbours_Å": {"Sc–Co": 2.7, "Sc–Ga": 2.89}, "neighbours": {"Sc1": "8 Co at 2.78 Å and 6 Sc (2 at 3.07 and 4 at 3.21 Å)", "Sc2": "4 Co at 2.70 Å, 4 Ga at 2.89 Å and 6 Sc (1 at 3.07, 4 at 3.21 and 1 at 3.56 Å)", "Co": "8 Sc (4 at 2.70 and 4 at 2.78 Å), 5 Co (4 at 3.21 and 1 at 3.22 Å) and 1 Ga at 3.24 Å", "Ga": "8 Sc at 2.89 Å, 4 Ga at 3.21 Å and 2 Co at 3.24 Å"}, "lowest_mixture_of_other_formulas": [{"formula": "Sc4Co3Ga", "space_group": "P4/mmm", "share_of_atoms": 0.667, "formation_energy_eV_per_atom": -0.415, "structure_is_by_analogy": true}, {"formula": "Sc2CoGa", "space_group": "P4/mmm", "share_of_atoms": 0.333, "formation_energy_eV_per_atom": -0.531, "structure_is_from": "Alexandria"}], "energy_above_that_mixture_meV_per_atom": -5}, "notes_on_the_results": {"notes": ["The relaxed crystal is itself among the listed phases, one from Alexandria."]}, "run_times": {"relaxation_and_ground_state": ["The learned potential PET-OMat, first guess at the structure, which DFT may not use (6 atoms): 10 s on 4 vCPUs (AMD EPYC).", "r²SCAN single point, 2 runs (6 atoms, spin-polarised): 12 s (100 k-points) and 21 s (324 k-points, light settings) on 4 vCPUs (AMD EPYC).", "r²SCAN relaxation, 4 runs (spin-polarised): from 12 s (6 atoms, 392 k-points, 6 steps) to 27 s (12 atoms, 192 k-points, 5 steps) on 16 vCPUs (AMD EPYC), summing to 67 s.", "r²SCAN single point, 17 runs: from 7 s (6 atoms, 324 k-points, light settings) to 32 s (12 atoms, 200 k-points, spin-polarised, light settings) on 4 vCPUs (AMD EPYC), summing to 5.7 min.", "r²SCAN single point (12 atoms, 484 k-points, spin-polarised): 6 s on 16 vCPUs (AMD EPYC).", "r²SCAN single point with band energies (12 atoms, 484 k-points, bands at 126 k-points, spin-polarised): 19 s on 16 vCPUs (AMD EPYC).", "Together these used 50 vCPU-minutes."]}}